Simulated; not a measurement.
{"subject": "Diffusion of As in place of Ge, with one Ge vacancy, at charge 0, along the Σ3 (111)[1-10] symmetric tilt boundary of Ge (diamond)", "series": ["Vacancies, alone or with a guest, diffusing along the Σ3 (111)[1-10] symmetric tilt boundary of Ge (diamond), in which the moving element or its charge changes", "Diffusion of As in place of Ge, with one Ge vacancy, at charge 0, along grain boundaries of Ge (diamond), in which the boundary changes"], "method": "Plane-wave PAW r²SCAN, at a cutoff of 390 eV, with no spin–orbit coupling, zero-point energy, tunnelling or entropy. The periodic cell has 168 sites and one defect, 10.6 Å from its images. Its size is fixed, as are the atoms at its second boundary, 19.7 Å away. The perfect crystal's cell has 216 sites, and meshes that are about as dense. A learned potential proposed the defect's forms and the hops between them, some of several atoms at once, within about 4.5 Å of the boundary. An optimiser of ours then relaxed on r²SCAN's forces the forms that might be lowest, and the forms and saddles of the lowest routes, aiming at 0.03 eV/Å, on 6 k-points and with a Gaussian smearing of 0.01 eV. Hops in which atoms pass from site to site in a ring round the cell were left out. Each relaxed hop was traced from end to end, in steps that move no atom by more than about 0.7 Å, so a short one may have no points but its ends and its top. No frequencies were calculated. Each energy is a single point on 6 k-points, with a search for lower electronic states, extrapolated from a smearing of 0.01 eV. In the hybrids that search is the program's lighter one. The other methods are such single points on r²SCAN's deciding structures, on 6 k-points, scaled to their own volume of Ge: HSE06 (300 eV, lengths × 1.0015), DD-PBE0 (300 eV, lengths × 1.0113) and PBEsol (300 eV, lengths × 0.9995). Lengths, charges and moments are r²SCAN's. DD-PBE0 is a dielectric-dependent hybrid, whose share of exact exchange, 0.057, is one over r²SCAN's electronic permittivity of the host. Levels are means over the k-points, counted from the perfect crystal's valence edge. One with little share near the defect is the host's. A route is a chain of hops that carries As on without end, at least partly along the named direction, and its migration barrier is its highest point over that defect's lowest form. A guest and its vacancy or extra atom travel together, within about half the cell's width, so routes on which they part are left out. Each migration barrier counts from the lowest state in its own cell, so where the boundary binds the mover it can have a higher one than the crystal and still carry more.", "known_errors": "In random cases with a gap, a second search, twice as hard and on another potential, changed the easiest direction's value by 0.14 eV on average (10% of the mean value), and by over 0.1 eV in 2 of 12, and the other direction's by 0.05 eV on average (3% of the mean value), and by over 0.1 eV in 1 of 10. In tests, mostly of metals' grain boundaries, a new search in a cell of about twice the area changed the easiest direction's value by 0.15 eV on average (8% of the mean value), and by over 0.1 eV in 7 of 12, and the other direction's by 0.13 eV on average (6% of the mean value), and by over 0.1 eV in 3 of 11. One ordered boundary or interface at 0 K isn't a real one, which is more disordered and has many routes.", "lab_check": "Too few measurements could be compared to pass or fail our migration barriers in semiconductors. The mean error of r²SCAN was 1.39 eV for 5 activation energies of guests in polycrystalline Si, two of them of one guest (51% of their size, with 4 of ours too low). A dopant's measured one includes the cost of forming the defect that carries it, which a migration barrier doesn't. Counted instead from the dopant on its site, as we did only afterwards, As's two values are 30 and 33% too low.", "clean_boundary": {"method": "r²SCAN", "crystal": "diamond", "sigma": 3, "disorientation_deg": 60.0, "energy_J_m2": 0.034, "excess_volume_A": 0.01, "roomiest_hole_radius_A": 2.63, "roomiest_hole_radius_in_the_bulk_A": 2.46, "repeat_in_coincidence_cells": 1, "found_by": "A search of 1,536 trials on interatomic potentials, ranked by the learned PET-MAD, varied the grains' slide, the boundary's number of atoms and its repeat, at the crystal's composition. r²SCAN relaxed the lowest candidates, and this is the lowest of those that ended soundly, or the simplest that ties with it."}, "gap_of_the_perfect_crystal_eV": {"r²SCAN": 0.35, "HSE06": 0.7, "DD-PBE0": 0.0, "PBEsol": 0.0}, "doubts": ["Some of these results are doubtful; see the notes after them."], "in_the_perfect_crystal": [{"defect": "As in place of Ge, with one Ge vacancy", "searched": {"PET-MAD": {"starts": 15, "forms": 3, "paths": 7}, "r²SCAN": {"forms": 3, "paths": 3, "further_tops_looked_at": 1}}, "forms": [{"form": "A", "As": {"neighbours_A": {"Ge": [2.49, 2.49, 2.49]}, "next_atom_beyond_those_A": 3.61, "Voronoi_volume_A3": 26.1, "from_the_nearest_Ge_site_A": 0.21, "Bader_charge_e": -0.34, "moment_muB": 0.01}, "emptiest_Ge_site_before_it_was_emptied": {"neighbours_A": {"Ge": [2.46, 2.46, 2.46, 2.46]}, "next_atom_beyond_those_A": 4.01, "Voronoi_volume_A3": 22.9}, "nearest_atom_to_that_site_now_A": 2.1, "As_to_that_A": 2.25, "levels": {"r²SCAN": {"highest_filled": {"eV": -0.12, "share_near_the_defect": 0.2}, "lowest_empty": {"eV": 0.03, "share_near_the_defect": 0.27}, "cell_moment_muB": 1.0}, "HSE06": {"highest_filled": {"eV": -0.09, "share_near_the_defect": 0.2}, "lowest_empty": {"eV": 0.13, "share_near_the_defect": 0.26}, "cell_moment_muB": 1.0}}, "over_the_lowest_form_eV": {"r²SCAN": 0.0}}, {"form": "B", "As": {"neighbours_A": {"Ge": [2.49, 2.5, 2.5, 2.59]}, "next_atom_beyond_those_A": 3.86, "Voronoi_volume_A3": 23.9, "from_the_nearest_Ge_site_A": 0.06, "Bader_charge_e": -0.44, "moment_muB": 0.0}, "emptiest_Ge_site_before_it_was_emptied": {"neighbours_A": {"Ge": [2.46, 2.46, 2.46, 2.46]}, "next_atom_beyond_those_A": 4.01, "Voronoi_volume_A3": 22.9}, "nearest_atom_to_that_site_now_A": 1.93, "As_to_that_A": 3.97, "levels": {"r²SCAN": {"highest_filled": {"eV": -0.05, "share_near_the_defect": 0.23}, "lowest_empty": {"eV": 0.07, "share_near_the_defect": 0.21}}}, "over_the_lowest_form_eV": {"r²SCAN": 0.49}}, {"form": "C", "As": {"neighbours_A": {"Ge": [2.5, 2.51, 2.51, 2.51]}, "next_atom_beyond_those_A": 3.97, "Voronoi_volume_A3": 23.8, "from_the_nearest_Ge_site_A": 0.04, "Bader_charge_e": -0.46, "moment_muB": 0.0}, "emptiest_Ge_site_before_it_was_emptied": {"neighbours_A": {"Ge": [2.46, 2.46, 2.46, 2.46]}, "next_atom_beyond_those_A": 4.01, "Voronoi_volume_A3": 22.9}, "nearest_atom_to_that_site_now_A": 2.0, "As_to_that_A": 4.67, "levels": {"r²SCAN": {"highest_filled": {"eV": -0.02, "share_near_the_defect": 0.25}, "lowest_empty": {"eV": 0.08, "share_near_the_defect": 0.26}}}, "over_the_lowest_form_eV": {"r²SCAN": 0.63}}], "main_hops": [{"hop": 1, "between_forms": ["A", "A"], "atoms_that_move_A": [["As", 2.04]], "As_at_the_top": {"neighbours_A": {"Ge": [2.82, 2.83, 2.83, 2.83, 2.84, 2.84]}, "next_atom_beyond_those_A": 4.16, "Voronoi_volume_A3": 23.4, "Bader_charge_e": -0.09, "moment_muB": 0.0}, "levels": {"r²SCAN": {"highest_filled": {"eV": -0.11, "share_near_the_defect": 0.22}, "lowest_empty": {"eV": 0.02, "share_near_the_defect": 0.21}}, "HSE06": {"highest_filled": {"eV": -0.02, "share_near_the_defect": 0.26}, "lowest_empty": {"eV": 0.11, "share_near_the_defect": 0.25}}}, "top_over_its_two_ends_eV": {"r²SCAN": [0.67, 0.67]}, "top_over_the_lowest_form_eV": {"r²SCAN": 0.67}}, {"hop": 2, "between_forms": ["B", "C"], "atoms_that_move_A": [["Ge", 1.63]], "Ge_at_the_top": {"neighbours_A": {"Ge": [2.67, 2.68, 2.7, 2.89, 2.92, 2.96]}, "next_atom_beyond_those_A": 4.07, "Voronoi_volume_A3": 22.4, "Bader_charge_e": 0.17, "moment_muB": -0.0}, "levels": {"r²SCAN": {"highest_filled": {"eV": -0.06, "share_near_the_defect": 0.26}, "lowest_empty": {"eV": 0.11, "share_near_the_defect": 0.28}}, "HSE06": {"highest_filled": {"eV": 0.03, "share_near_the_defect": 0.27}, "lowest_empty": {"eV": 0.25, "share_near_the_defect": 0.35}}}, "top_over_its_two_ends_eV": {"r²SCAN": [0.19, 0.05]}, "top_over_the_lowest_form_eV": {"r²SCAN": 0.68}}], "lowest_route_in_any_direction": {"hops_in_a_repeat": 10, "repeat_A": 4.02, "highest_hop": 2, "migration_barrier_eV": {"r²SCAN": 0.68, "HSE06": 0.87, "DD-PBE0": 0.55, "PBEsol": 0.4}}}], "at_the_boundary": [{"defect": "As in place of Ge, with one Ge vacancy", "searched": {"PET-MAD": {"starts": 46, "forms": 16, "paths": 44}, "r²SCAN": {"forms": 7, "paths": 7, "further_tops_looked_at": 3}}, "forms": [{"form": "A", "As": {"height_A": 1.03, "neighbours_A": {"Ge": [2.49, 2.49, 2.49]}, "next_atom_beyond_those_A": 3.63, "Voronoi_volume_A3": 26.6, "from_the_nearest_Ge_site_A": 0.21, "Bader_charge_e": -0.34, "moment_muB": 0.0}, "emptiest_Ge_site_before_it_was_emptied": {"height_A": 1.24, "neighbours_A": {"Ge": [2.46, 2.46, 2.46, 2.48]}, "next_atom_beyond_those_A": 4.01, "Voronoi_volume_A3": 23.2}, "nearest_atom_to_that_site_now_A": 2.11, "As_to_that_A": 2.27, "levels": {"r²SCAN": {"highest_filled": {"eV": -0.13, "share_near_the_defect": 0.31}, "lowest_empty": {"eV": 0.3, "share_near_the_defect": 0.33}}, "HSE06": {"highest_filled": {"eV": -0.04, "share_near_the_defect": 0.35}, "lowest_empty": {"eV": 0.45, "share_near_the_defect": 0.35}}}, "over_the_lowest_form_eV": {"r²SCAN": 0.0}}, {"form": "B", "As": {"height_A": 1.31, "neighbours_A": {"Ge": [2.49, 2.49, 2.5]}, "next_atom_beyond_those_A": 3.61, "Voronoi_volume_A3": 26.3, "from_the_nearest_Ge_site_A": 0.2, "Bader_charge_e": -0.35, "moment_muB": 0.0}, "emptiest_Ge_site_before_it_was_emptied": {"height_A": 2.06, "neighbours_A": {"Ge": [2.45, 2.46, 2.46, 2.46]}, "next_atom_beyond_those_A": 4.01, "Voronoi_volume_A3": 22.6}, "nearest_atom_to_that_site_now_A": 2.06, "As_to_that_A": 2.26, "levels": {"r²SCAN": {"highest_filled": {"eV": -0.02, "share_near_the_defect": 0.3}, "lowest_empty": {"eV": 0.19, "share_near_the_defect": 0.31}}}, "over_the_lowest_form_eV": {"r²SCAN": 0.07}}, {"form": "C", "As": {"height_A": 2.0, "neighbours_A": {"Ge": [2.47, 2.5, 2.5]}, "next_atom_beyond_those_A": 3.59, "Voronoi_volume_A3": 25.9, "from_the_nearest_Ge_site_A": 0.22, "Bader_charge_e": -0.33, "moment_muB": -0.01}, "emptiest_Ge_site_before_it_was_emptied": {"height_A": 1.24, "neighbours_A": {"Ge": [2.46, 2.46, 2.46, 2.48]}, "next_atom_beyond_those_A": 4.01, "Voronoi_volume_A3": 23.2}, "nearest_atom_to_that_site_now_A": 2.12, "As_to_that_A": 2.24, "levels": {"r²SCAN": {"highest_filled": {"eV": 0.12, "share_near_the_defect": 0.33}, "lowest_empty": {"eV": 0.23, "share_near_the_defect": 0.32}, "cell_moment_muB": -0.67}}, "over_the_lowest_form_eV": {"r²SCAN": 0.1}}], "main_hops": [{"hop": 1, "between_forms": ["one that isn't listed", "one that isn't listed"], "atoms_that_move_A": [["Ge", 1.66]], "Ge_at_the_top": {"height_A": 1.66, "neighbours_A": {"Ge": [2.77, 2.78, 2.79, 2.8, 2.83, 2.86]}, "next_atom_beyond_those_A": 3.97, "Voronoi_volume_A3": 22.6, "Bader_charge_e": 0.15, "moment_muB": 0.0}, "levels": {"r²SCAN": {"highest_filled": {"eV": -0.0, "share_near_the_defect": 0.33}, "lowest_empty": {"eV": 0.23, "share_near_the_defect": 0.46}, "cell_moment_muB": 0.01}}, "top_over_the_lowest_form_eV": {"r²SCAN": 0.66}}, {"hop": 2, "between_forms": ["C", "one that isn't listed"], "atoms_that_move_A": [["Ge", 2.0], ["Ge", 1.94]], "Ge_at_the_top": {"height_A": 1.27, "neighbours_A": {"Ge": [2.5, 2.55, 2.75], "As": [2.54]}, "next_atom_beyond_those_A": 3.63, "Voronoi_volume_A3": 24.6, "Bader_charge_e": 0.11, "moment_muB": 0.01}, "levels": {"r²SCAN": {"highest_filled": {"eV": 0.02, "share_near_the_defect": 0.36}, "lowest_empty": {"eV": 0.22, "share_near_the_defect": 0.54}, "cell_moment_muB": -0.29}}, "top_over_the_lowest_form_eV": {"r²SCAN": 0.67}}, {"hop": 3, "between_forms": ["C", "one that isn't listed"], "atoms_that_move_A": [["Ge", 2.02], ["Ge", 1.95]], "Ge_at_the_top": {"height_A": 1.26, "neighbours_A": {"Ge": [2.5, 2.56, 2.73], "As": [2.53]}, "next_atom_beyond_those_A": 3.67, "Voronoi_volume_A3": 24.7, "Bader_charge_e": 0.12, "moment_muB": -0.0}, "levels": {"r²SCAN": {"highest_filled": {"eV": -0.02, "share_near_the_defect": 0.33}, "lowest_empty": {"eV": 0.21, "share_near_the_defect": 0.48}}, "HSE06": {"highest_filled": {"eV": 0.13, "share_near_the_defect": 0.42}, "lowest_empty": {"eV": 0.34, "share_near_the_defect": 0.52}, "cell_moment_muB": 0.67}}, "top_over_the_lowest_form_eV": {"r²SCAN": 0.68}}, {"hop": 4, "between_forms": ["B", "C"], "atoms_that_move_A": [["As", 2.05]], "As_at_the_top": {"height_A": 1.68, "neighbours_A": {"Ge": [2.79, 2.85, 2.86, 2.86, 2.88, 2.89]}, "next_atom_beyond_those_A": 3.93, "Voronoi_volume_A3": 23.7, "Bader_charge_e": -0.13, "moment_muB": -0.0}, "levels": {"r²SCAN": {"highest_filled": {"eV": 0.12, "share_near_the_defect": 0.36}, "lowest_empty": {"eV": 0.14, "share_near_the_defect": 0.36}, "cell_moment_muB": -0.31}, "HSE06": {"highest_filled": {"eV": 0.25, "share_near_the_defect": 0.39}, "lowest_empty": {"eV": 0.29, "share_near_the_defect": 0.38}, "cell_moment_muB": 0.67}}, "top_over_its_two_ends_eV": {"r²SCAN": [0.66, 0.63]}, "top_over_the_lowest_form_eV": {"r²SCAN": 0.73}}], "lowest_route_along_[1-10]": {"hops_in_a_repeat": 8, "repeat_A": {"[1-10]": 2.01, "[11-2]": 3.48}, "highest_hop": 4, "migration_barrier_eV": {"r²SCAN": 0.73, "HSE06": 0.81, "DD-PBE0": 0.63, "PBEsol": 0.47}}, "lowest_route_along_[11-2]": {"hops_in_a_repeat": 8, "repeat_A": {"[1-10]": 2.01, "[11-2]": 3.48}, "highest_hop": 4, "migration_barrier_eV": {"r²SCAN": 0.73, "HSE06": 0.81, "DD-PBE0": 0.63, "PBEsol": 0.47}}}], "result": {"in the perfect crystal": {"migration_barrier_eV": {"r²SCAN": 0.68, "HSE06": 0.87, "DD-PBE0": 0.55, "PBEsol": 0.4}}, "along [1-10]": {"migration_barrier_eV": {"r²SCAN": 0.73, "HSE06": 0.81, "DD-PBE0": 0.63, "PBEsol": 0.47}}, "along [11-2]": {"migration_barrier_eV": {"r²SCAN": 0.73, "HSE06": 0.81, "DD-PBE0": 0.63, "PBEsol": 0.47}}, "segregation_energy_eV_negative_if_bound": {"r²SCAN": -0.12, "HSE06": -0.11, "DD-PBE0": -0.14, "PBEsol": -0.13}, "easiest_top_over_the_lowest_state_in_the_perfect_crystal_eV": {"r²SCAN": 0.61, "HSE06": 0.7, "DD-PBE0": 0.5, "PBEsol": 0.34}, "easiest_direction_less_the_perfect_crystal_eV": {"r²SCAN": 0.05, "HSE06": -0.06, "DD-PBE0": 0.08, "PBEsol": 0.07}, "agreement": "The methods disagree on the sign. In HSE06 the migration barrier is lower along the boundary. In DD-PBE0 and PBEsol the migration barrier is higher along the boundary. In r²SCAN the difference is within 0.05 eV of zero. They span 0.14 eV, or 175% of the largest.", "with_the_segregation_energy_counted": {"about": "That difference plus the segregation energy is the change in the activation energy of the flux that this defect carries, while it's dilute and in equilibrium with the perfect crystal. A strongly bound one soon fills its sites, and then gains less. Another defect may carry more.", "easiest_direction_less_the_perfect_crystal_eV": {"r²SCAN": -0.07, "HSE06": -0.17, "DD-PBE0": -0.06, "PBEsol": -0.06}, "agreement": "The methods agree on the sign. In r²SCAN, HSE06, DD-PBE0 and PBEsol that flux has a lower activation energy along the boundary. They span 0.11 eV, or 65% of the largest."}, "log10_rates": {"about": "The common logarithm of (kT/h) exp(−E/kT), per second, with that migration barrier as E. The prefactor is assumed, and entropies and correlation are left out, so it may be off by a few powers of ten. It's for a defect that is already there.", "at_400_C": {"easiest direction": {"r²SCAN": 7.7, "HSE06": 7.1, "DD-PBE0": 8.4, "PBEsol": 9.6, "spread": 2.5}, "perfect crystal": {"r²SCAN": 8.1, "HSE06": 6.6, "DD-PBE0": 9.0, "PBEsol": 10.2, "spread": 3.6}}, "at_800_C": {"easiest direction": {"r²SCAN": 9.9, "HSE06": 9.5, "DD-PBE0": 10.4, "PBEsol": 11.1, "spread": 1.6}, "perfect crystal": {"r²SCAN": 10.2, "HSE06": 9.3, "DD-PBE0": 10.8, "PBEsol": 11.5, "spread": 2.2}}}}, "structures": {"of": "As in place of Ge, with one Ge vacancy, at the boundary, relaxed in r²SCAN", "cell_A": [[10.035, -3.4762, 0.0], [8.028, 6.9525, 0.0], [0.0, 0.0, 39.3496]], "boundary_at_z_A": 19.67, "symbols": "Ge Ge Ge Ge Ge Ge Ge Ge Ge Ge Ge Ge Ge Ge Ge Ge Ge Ge Ge Ge Ge Ge Ge Ge Ge Ge Ge Ge Ge Ge Ge Ge Ge Ge Ge Ge Ge Ge Ge Ge Ge Ge Ge Ge Ge Ge Ge Ge Ge Ge Ge Ge Ge Ge Ge Ge Ge Ge Ge Ge Ge Ge Ge Ge Ge Ge Ge Ge Ge Ge Ge Ge Ge Ge Ge Ge Ge Ge Ge Ge Ge Ge Ge Ge Ge Ge Ge Ge Ge Ge Ge Ge Ge Ge Ge Ge Ge Ge Ge Ge Ge Ge Ge Ge Ge Ge Ge Ge Ge Ge Ge Ge Ge Ge Ge Ge Ge Ge Ge Ge Ge Ge Ge Ge Ge Ge Ge Ge Ge Ge Ge Ge Ge Ge Ge Ge Ge Ge Ge Ge Ge Ge Ge Ge Ge Ge Ge Ge Ge Ge Ge Ge Ge Ge Ge Ge Ge Ge Ge Ge Ge Ge Ge Ge Ge Ge As", "lowest_form_A": [[2.01, 0.0, 1.24], [2.01, 0.0, 38.11], [6.02, -0.0, 1.24], [6.02, -0.0, 38.11], [8.03, 3.48, 1.24], [8.03, 3.48, 38.11], [10.04, -0.0, 1.24], [10.04, -0.0, 38.11], [12.04, 3.48, 1.24], [12.04, 3.48, 38.11], [14.05, 0.0, 1.24], [14.05, 0.0, 38.11], [16.06, 3.48, 1.24], [16.06, 3.48, 38.11], [2.01, 2.32, 2.06], [2.01, 2.32, 4.52], [4.01, 1.16, 5.34], [4.01, 1.16, 7.8], [2.01, 0.0, 8.62], [2.01, 0.0, 11.08], [2.01, 2.32, 11.88], [2.01, 2.33, 14.34], [4.01, 1.16, 15.15], [3.96, 1.14, 17.6], [3.7, 1.0, 21.69], [4.0, 1.16, 24.14], [2.01, 2.31, 25.02], [2.01, 2.33, 27.47], [2.01, 0.0, 28.28], [2.01, 0.0, 30.74], [4.02, 1.16, 31.55], [4.01, 1.16, 34.01], [2.01, 2.32, 34.83], [2.01, 2.32, 37.29], [6.02, 2.32, 2.06], [6.02, 2.32, 4.52], [8.03, 1.16, 5.33], [8.03, 1.16, 7.79], [6.02, 0.0, 8.61], [6.03, 0.0, 11.07], [6.02, 2.32, 11.9], [6.02, 2.32, 14.36], [8.03, 1.16, 15.19], [8.03, 1.16, 17.65], [5.99, 0.02, 18.47], [5.92, 0.05, 20.94], [8.03, 1.16, 21.72], [8.03, 1.16, 24.18], [6.01, 2.32, 24.98], [6.02, 2.32, 27.45], [6.03, 0.0, 28.28], [6.02, 0.0, 30.74], [8.03, 1.16, 31.56], [8.03, 1.16, 34.02], [6.02, 2.32, 34.83], [6.02, 2.32, 37.29], [8.03, 5.79, 2.06], [8.03, 5.79, 4.52], [10.04, 4.64, 5.34], [10.04, 4.64, 7.8], [8.03, 3.48, 8.61], [8.03, 3.47, 11.07], [8.03, 5.79, 11.88], [8.02, 5.79, 14.34], [10.04, 4.65, 15.15], [10.04, 4.7, 17.6], [8.06, 3.5, 18.47], [8.12, 3.54, 20.95], [10.05, 4.99, 21.7], [10.04, 4.66, 24.15], [8.04, 5.8, 25.02], [8.03, 5.8, 27.47], [8.03, 3.48, 28.28], [8.03, 3.48, 30.74], [10.04, 4.64, 31.55], [10.04, 4.64, 34.01], [8.03, 5.8, 34.83], [8.03, 5.79, 37.29], [10.04, 2.32, 2.06], [10.04, 2.32, 4.52], [12.04, 1.16, 5.34], [12.04, 1.16, 7.8], [10.04, 0.0, 8.61], [10.04, 0.0, 11.07], [10.04, 2.32, 11.9], [10.04, 2.32, 14.36], [12.04, 1.16, 15.18], [12.03, 1.18, 17.64], [10.04, -0.02, 18.46], [10.05, -0.1, 20.94], [12.01, 1.19, 21.72], [12.04, 1.16, 24.18], [10.04, 2.34, 24.98], [10.03, 2.33, 27.45], [10.04, 0.01, 28.28], [10.04, 0.0, 30.74], [12.04, 1.16, 31.56], [12.04, 1.16, 34.01], [10.04, 2.32, 34.83], [10.04, 2.32, 37.29], [12.04, 5.79, 2.06], [12.04, 5.79, 4.52], [14.05, 4.64, 5.34], [14.05, 4.64, 7.8], [12.04, 3.48, 8.61], [12.04, 3.47, 11.07], [12.05, 5.79, 11.88], [12.05, 5.79, 14.34], [14.06, 4.64, 15.18], [14.07, 4.64, 17.64], [12.04, 3.51, 18.46], [12.0, 3.57, 20.94], [14.1, 4.66, 21.72], [14.05, 4.65, 24.18], [12.04, 5.81, 25.02], [12.05, 5.8, 27.47], [12.04, 3.48, 28.28], [12.04, 3.48, 30.74], [14.05, 4.64, 31.56], [14.05, 4.64, 34.01], [12.04, 5.8, 34.83], [12.04, 5.79, 37.29], [14.05, 2.32, 2.06], [14.05, 2.32, 4.52], [16.06, 1.16, 5.34], [16.06, 1.16, 7.79], [14.05, 0.0, 8.61], [14.05, 0.0, 11.07], [14.05, 2.32, 11.9], [14.05, 2.32, 14.36], [16.06, 1.16, 15.18], [16.06, 1.14, 17.64], [14.03, -0.01, 18.46], [14.0, -0.07, 20.94], [16.06, 1.12, 21.72], [16.07, 1.16, 24.18], [14.05, 2.32, 24.99], [14.05, 2.32, 27.45], [14.05, 0.0, 28.28], [14.05, 0.0, 30.74], [16.06, 1.16, 31.56], [16.06, 1.16, 34.01], [14.05, 2.32, 34.83], [14.05, 2.32, 37.29], [16.06, 5.79, 2.06], [16.06, 5.79, 4.52], [18.06, 4.64, 5.34], [18.06, 4.64, 7.8], [16.06, 3.48, 8.61], [16.06, 3.48, 11.07], [16.06, 5.8, 11.89], [16.06, 5.8, 14.36], [18.07, 4.63, 15.15], [18.11, 4.61, 17.6], [16.09, 3.47, 18.46], [16.16, 3.47, 20.94], [18.37, 4.46, 21.7], [18.08, 4.63, 24.15], [16.07, 5.79, 24.98], [16.06, 5.8, 27.45], [16.06, 3.48, 28.28], [16.06, 3.48, 30.74], [18.06, 4.64, 31.55], [18.06, 4.64, 34.01], [16.06, 5.79, 34.83], [16.06, 5.79, 37.29], [2.01, 0.0, 18.64]], "top_of_the_easiest_route_A": [[2.01, 0.0, 1.24], [2.01, 0.0, 38.11], [6.02, 0.0, 1.24], [6.02, 0.0, 38.11], [8.03, 3.48, 1.24], [8.03, 3.48, 38.11], [10.04, 0.0, 1.24], [10.04, 0.0, 38.11], [12.04, 3.48, 1.24], [12.04, 3.48, 38.11], [14.05, 0.0, 1.24], [14.05, 0.0, 38.11], [16.06, 3.48, 1.24], [16.06, 3.48, 38.11], [2.01, 2.32, 2.06], [2.0, 2.32, 4.52], [4.01, 1.16, 5.34], [4.01, 1.16, 7.8], [2.0, -0.0, 8.62], [2.0, -0.01, 11.08], [2.0, 2.31, 11.9], [2.02, 2.28, 14.36], [3.94, 1.12, 15.42], [2.09, 0.04, 20.64], [4.01, 1.15, 21.74], [4.03, 1.16, 24.19], [2.02, 2.32, 24.99], [2.02, 2.33, 27.45], [2.02, 0.0, 28.26], [2.02, 0.0, 30.72], [4.03, 1.16, 31.54], [4.02, 1.16, 34.0], [2.01, 2.32, 34.83], [2.01, 2.32, 37.28], [6.02, 2.32, 2.06], [6.02, 2.32, 4.52], [8.02, 1.16, 5.34], [8.02, 1.16, 7.8], [6.02, -0.0, 8.62], [6.01, -0.0, 11.09], [5.99, 2.3, 11.94], [5.93, 2.27, 14.42], [8.0, 1.16, 15.18], [7.95, 1.18, 17.62], [5.8, 0.09, 18.4], [6.02, 0.02, 20.88], [8.04, 1.17, 21.7], [8.04, 1.17, 24.15], [6.04, 2.32, 24.99], [6.04, 2.32, 27.45], [6.04, 0.0, 28.26], [6.04, 0.0, 30.72], [8.04, 1.16, 31.54], [8.03, 1.16, 34.01], [6.03, 2.32, 34.83], [6.02, 2.32, 37.28], [8.03, 5.79, 2.06], [8.02, 5.79, 4.52], [10.03, 4.63, 5.35], [10.02, 4.63, 7.81], [8.01, 3.47, 8.64], [8.0, 3.46, 11.11], [8.02, 5.79, 11.91], [8.02, 5.79, 14.37], [10.04, 4.65, 15.18], [10.12, 4.82, 17.64], [8.09, 3.55, 18.41], [8.06, 3.5, 20.88], [10.07, 4.71, 21.66], [10.06, 4.66, 24.13], [8.05, 5.8, 24.97], [8.04, 5.8, 27.43], [8.05, 3.48, 28.26], [8.04, 3.48, 30.72], [10.05, 4.64, 31.55], [10.04, 4.64, 34.01], [8.03, 5.8, 34.83], [8.03, 5.8, 37.28], [10.04, 2.32, 2.06], [10.03, 2.32, 4.52], [12.04, 1.16, 5.34], [12.04, 1.16, 7.81], [10.03, -0.0, 8.63], [10.03, -0.0, 11.09], [10.02, 2.32, 11.91], [10.02, 2.31, 14.37], [12.02, 1.13, 15.17], [12.02, 1.13, 17.62], [9.99, -0.04, 18.41], [10.04, -0.0, 20.88], [12.06, 1.15, 21.7], [12.06, 1.16, 24.16], [10.05, 2.33, 24.96], [10.05, 2.33, 27.43], [10.05, 0.01, 28.26], [10.04, 0.01, 30.72], [12.05, 1.16, 31.55], [12.05, 1.16, 34.01], [10.04, 2.32, 34.83], [10.04, 2.32, 37.28], [12.04, 5.79, 2.07], [12.04, 5.79, 4.53], [14.04, 4.63, 5.34], [14.04, 4.63, 7.81], [12.03, 3.47, 8.63], [12.03, 3.47, 11.09], [12.04, 5.8, 11.9], [12.03, 5.83, 14.36], [14.03, 4.63, 15.18], [14.1, 4.69, 17.63], [12.08, 3.5, 18.42], [12.06, 3.47, 20.89], [14.07, 4.65, 21.7], [14.07, 4.64, 24.16], [12.06, 5.79, 24.99], [12.06, 5.8, 27.45], [12.06, 3.48, 28.26], [12.05, 3.48, 30.72], [14.06, 4.64, 31.54], [14.06, 4.64, 34.01], [12.05, 5.8, 34.83], [12.04, 5.79, 37.28], [14.05, 2.32, 2.06], [14.04, 2.32, 4.52], [16.05, 1.16, 5.34], [16.05, 1.16, 7.8], [14.04, -0.0, 8.62], [14.04, -0.01, 11.09], [14.04, 2.31, 11.91], [14.04, 2.31, 14.37], [16.05, 1.14, 15.18], [16.0, 1.09, 17.63], [13.98, -0.2, 18.41], [14.06, -0.02, 20.88], [16.08, 1.16, 21.7], [16.07, 1.16, 24.16], [14.06, 2.32, 24.98], [14.06, 2.32, 27.44], [14.06, 0.0, 28.26], [14.06, 0.0, 30.72], [16.07, 1.16, 31.54], [16.06, 1.16, 34.01], [14.06, 2.32, 34.83], [14.05, 2.32, 37.28], [16.06, 5.79, 2.06], [16.05, 5.79, 4.52], [18.06, 4.63, 5.34], [18.06, 4.63, 7.81], [16.05, 3.47, 8.63], [16.05, 3.47, 11.09], [16.05, 5.79, 11.91], [16.04, 5.79, 14.37], [18.07, 4.64, 15.19], [18.29, 4.55, 17.65], [16.14, 3.46, 18.42], [16.09, 3.49, 20.89], [18.15, 4.61, 21.66], [18.1, 4.63, 24.13], [16.08, 5.8, 24.96], [16.08, 5.8, 27.43], [16.07, 3.48, 28.26], [16.07, 3.48, 30.72], [18.07, 4.64, 31.54], [18.07, 4.64, 34.0], [16.06, 5.8, 34.83], [16.06, 5.79, 37.28], [3.01, 0.57, 17.99]]}, "notes_on_the_results": {"doubts": ["For As in place of Ge, with one Ge vacancy, at the boundary: in DD-PBE0, the program doubts its electronic state at its lowest form.", "For As in place of Ge, with one Ge vacancy, at the boundary: in DD-PBE0, its highest point along [1-10] has a filled level above the crystal's conduction edge, so the defect's own charge there may not be the cell's.", "For As in place of Ge, with one Ge vacancy, at the boundary: in DD-PBE0, the program doubts its electronic state at its highest point along [1-10].", "For As in place of Ge, with one Ge vacancy, at the boundary: in DD-PBE0, its highest point along [11-2] has a filled level above the crystal's conduction edge, so the defect's own charge there may not be the cell's.", "For As in place of Ge, with one Ge vacancy, at the boundary: in DD-PBE0, the program doubts its electronic state at its highest point along [11-2]."]}, "run_times": ["search for forms and paths on the learned potential PET-MAD (167 atoms): 597 s on 16 vCPUs (AMD EPYC 9755).", "r²SCAN relaxations of forms, paths and saddles in the DFT code, 9 runs (167 atoms): 48 to 150 s each on one H100.", "search for forms and paths on the learned potential PET-MAD, 8 runs (167 to 215 atoms): 3 to 346 s each on 8 vCPUs (AMD EPYC 9755).", "force constants on the learned potential PET-MAD, from which DFT's optimiser starts, 4 runs (167 atoms): 56 to 104 s each on 8 vCPUs (AMD EPYC 9755).", "r²SCAN single point, with a search for lower electronic states, in the DFT code, 12 runs (167 to 215 atoms): 41 to 74 s each on one H100.", "HSE06 stresses of the perfect crystal, for its lattice, in the DFT code (2 atoms): 14 s on 16 vCPUs (AMD EPYC).", "HSE06 single point, with a search for lower electronic states, in the DFT code, 8 runs (167 to 216 atoms): 64 to 317 s each on one H100.", "r²SCAN electronic permittivity of the perfect crystal (2 atoms): 6 s on 16 vCPUs (AMD EPYC).", "DD-PBE0 stresses of the perfect crystal, for its lattice, in the DFT code (2 atoms): 16 s on 16 vCPUs (AMD EPYC).", "DD-PBE0 single point, with a search for lower electronic states, in the DFT code, 8 runs (167 to 216 atoms): 64 to 113 s each on one H100.", "PBEsol stresses of the perfect crystal, for its lattice, in the DFT code (2 atoms): 4 s on 16 vCPUs (AMD EPYC).", "PBEsol single point, with a search for lower electronic states, in the DFT code, 7 runs (167 to 215 atoms): 19 to 32 s each on one H100.", "r²SCAN single point, with a search for lower electronic states, in the DFT code, 2 runs (168 to 216 atoms): 582 to 661 s each on 32 vCPUs (AMD EPYC 9755).", "r²SCAN band edges of the perfect crystal (2 atoms): 3 s on 16 vCPUs (AMD EPYC 9755).", "HSE06 band edges of the perfect crystal (2 atoms): 5 s on 16 vCPUs (AMD EPYC).", "DD-PBE0 band edges of the perfect crystal (2 atoms): 6 s on 16 vCPUs (AMD EPYC).", "PBEsol band edges of the perfect crystal (2 atoms): 4 s on 16 vCPUs (AMD EPYC).", "r²SCAN relaxations of forms, paths and saddles in the DFT code, 7 runs (215 atoms): 500 to 1,394 s each on 32 vCPUs (AMD EPYC 9755).", "PBEsol single point, with a search for lower electronic states, in the DFT code (216 atoms): 1,852 s on 16 vCPUs (Intel Xeon)."]}